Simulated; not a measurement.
{"formula": "Sr2ZnSbN", "space_group": "P2_1/m", "property": "electronic permittivity and Born charges", "method": {"name": "HSE06 perturbation theory, with the ions held, on the structure from r²SCAN+rVV10", "program": "dft", "known_error": "In our tests of HSE06 on 19 crystals without moments, the electronic permittivity was typically 2% from the measured one, and at worst 35% too low."}, "notes": ["The indices and the reflectance, at normal incidence, hold well below the gap and above the vibrations, and the polarisability is by Clausius and Mossotti's relation. A single permittivity is a mean over directions, and the single index and the reflectance follow from the mean electronic permittivity. The principal indices are listed lowest first, and the birefringence is their spread.", "Tensors have x along a and y in the plane of a and b, and a Born tensor is that of the atom at its site's listed position, with a row for each direction of the field. An element's sites are numbered in the structure's order.", "The structure's stability wasn't tested in HSE06.", "The values leave out spin–orbit coupling.", "The remaining notes are on the crystal's structure and ground state.", "Without spin–orbit coupling, a narrow gap in r²SCAN+rVV10 of a compound of Sb, Te, Hg or Tl can be too wide as well as too narrow."], "caution": "Some of these results are doubtful; see the notes after them.", "structure": {"cell": {"a": 7.069, "b": 4.184, "c": 8.776, "beta": 108.42}, "sites": [["Sr", "2e", 0.1888, 0.25, 0.3687], ["Sr", "2e", 0.1959, 0.25, 0.9686], ["Zn", "2e", 0.5506, 0.25, 0.7585], ["Sb", "2e", 0.68, 0.25, 0.3011], ["N", "2e", 0.8327, 0.25, 0.8316]], "relaxed_in": "r²SCAN+rVV10", "starting_structure": "a calculated one from the Alexandria database"}, "values": {"electronic_permittivity": 7.69, "refractive_index": 2.77, "principal_refractive_indices": [2.555, 2.706, 3.035], "birefringence": 0.48, "reflectance_below_the_gap": 0.221, "electronic_polarisability_Å3_per_formula_unit": 20.3, "electronic_permittivity_tensor": [[7.22, 0, 0.27], [0, 9.21, 0], [0.27, 0, 6.63]], "born_charges_e": [{"site": "Sr1", "mean": 2.37, "tensor": [[2.43, 0, -0.06], [0, 2.3, 0], [-0.11, 0, 2.38]]}, {"site": "Sr2", "mean": 2.46, "tensor": [[2.59, 0, 0.24], [0, 2.21, 0], [0.2, 0, 2.57]]}, {"site": "Zn", "mean": 1.39, "tensor": [[1.52, 0, 0.49], [0, 2.31, 0], [0.47, 0, 0.35]]}, {"site": "Sb", "mean": -2.69, "tensor": [[-2.41, 0, -0.06], [0, -3.44, 0], [-0.02, 0, -2.23]]}, {"site": "N", "mean": -3.53, "tensor": [[-4.14, 0, -0.62], [0, -3.38, 0], [-0.55, 0, -3.07]]}]}, "ground_state": {"method": "r²SCAN+rVV10", "program": "dft", "energy_above_hull_meV_per_atom": 0, "magnetic_order": "none"}, "notes_on_the_results": {"notes": ["The DFT code puts the error of ε∞ from its k-points at 0.16, or 2.1% of its mean, which is within the 5% that we allow.", "Where the gap without exact exchange is narrow or closed, as it is here, HSE06's electronic permittivity can be far off."]}, "run_times": {"this_property": ["HSE06 single point (10 atoms, 36 k-points): 18 s on 16 vCPUs (AMD EPYC).", "HSE06 DFPT permittivity and Born charges with their ground state (10 atoms, 36 k-points, 1,120-point k-mesh for the field's response in a reduced basis, 12-point k-mesh for the exact exchange in that response): 48 min on 32 vCPUs (AMD EPYC).", "Together these used 25 vCPU-hours."]}}